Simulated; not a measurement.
{"formula": "Mo2CoPt", "space_group": "Pmm2", "property": "orbital make-up of the electronic states", "method": {"name": "r²SCAN, with Löwdin's projections of the states", "program": "our DFT code", "known_error": "In our tests on 61 crystals, our DFT code and VASP agreed within 0.05 eV on a centre and 1 point on a share nine times in ten, but another choice of orbitals often changes a share by 10 to 60% of itself, and typically moves a centre by 0.1 eV, or by 0.3 for an early metal's d and 0.7 for a metal's p."}, "notes": ["Our DFT code projects the states on free atoms' orbitals, made orthogonal by Löwdin's method, and our own script averages over energy, so counts and shares are approximate.", "A shell's centre is the mean energy of the middle 80% of its filled states, over all its element's atoms, and its marks are the means around their 10% and 90% points. Its count includes its share of the bonds, so a formally empty shell has one too.", "Energies are from the Fermi level, and states are counted down to −12 eV, or −17 for Mo 4d. A shell may have gaps between its marks, so its centre is a mean and needn't be a level. Weight in a distant band can pull a mark far out, and the centre too.", "Densities of states are of both spins, and are converged to about 5%, except beside narrow peaks and in dips. Those at the Fermi level are averaged over about 0.1 eV, so beside a steep edge they take in its tail.", "The rest of the states lies in shells that aren't named, such as most elements' outer s, or in no orbital, as between the atoms. Most metals' empty p shells aren't projected on, so their neighbours' counts and shares take in part of that weight.", "These states are calculated without spin–orbit coupling, which would split Pt 5d.", "The remaining notes are on the crystal's structure and ground state.", "r²SCAN puts the magnetic metals Cr, Fe and Co too low in energy beside many of their compounds, so one that has been made can seem unstable, most of all where that element is among its competing phases.", "r²SCAN can give a metal moments that are too large, or that the real one lacks, and can choose the wrong order."], "structure": {"cell": {"a": 2.707, "b": 4.383, "c": 4.798}, "sites": [["Mo", "1a", 0, 0, 0], ["Mo", "1b", 0, 0.5, 0.3343], ["Co", "1c", 0.5, 0, 0.483], ["Pt", "1d", 0.5, 0.5, 0.821]], "relaxed_in": "r²SCAN", "starting_structure": "a calculated one from the Alexandria database"}, "values": {"filled_shells": {"Mo 4d": {"electrons_per_atom": 5.3, "centre_eV": -2.72, "lower_mark_eV": -5.8, "upper_mark_eV": -0.6}, "Co 3d": {"electrons_per_atom": 7.7, "centre_eV": -2.32, "lower_mark_eV": -4.1, "upper_mark_eV": -0.8}, "Pt 5d": {"electrons_per_atom": 8.7, "centre_eV": -4.65, "lower_mark_eV": -6.3, "upper_mark_eV": -2.0}}, "states_at_the_fermi_level_per_eV_per_atom": 0.47, "mean_states_per_eV_per_atom_in_ranges_from_the_fermi_level": {"−1.5 to 0 eV": 1.04, "−0.3 to 0 eV": 0.55, "0 to 0.3 eV": 0.53, "0 to 1.5 eV": 0.8}, "shares_at_the_fermi_level_percent": {"Mo 4d": 54, "Co 3d": 24, "Pt 5d": 9, "the rest": 12}, "states_at_the_fermi_level_per_eV_per_atom_of_its_element": {"Mo 4d": 0.51, "Co 3d": 0.44, "Pt 5d": 0.18}}, "ground_state": {"method": "r²SCAN", "program": "our DFT code", "energy_above_hull_meV_per_atom": 81, "magnetic_order": "antiferromagnetic"}, "notes_on_the_results": {"notes": ["Within 1.5 eV of the Fermi level the density of states, per eV and atom and averaged over about 0.1 eV, is highest (1.53) at the lower end of that range. Within 1.5 eV of the Fermi level it is lowest (0.47) at the Fermi level."]}, "run_times": {"this_property": ["Our DFT code, r²SCAN single point with density of states (8 atoms, 8×8×8 k-mesh, 2,940-point k-mesh for the density of states, spin-polarised): 62 s on 16 vCPUs (AMD EPYC)."]}}